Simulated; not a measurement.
{"material": "amorphous SiO₂/largely crystalline HfO₂ with an oxide layer of 75% Gd and 25% Mg", "family": "dipole layers between amorphous silica and largely crystalline hafnia", "design": {"dopant": "Gd", "codopant": "Mg", "share": 25}, "added_cations_1e14_per_cm2": {"Gd": 5.44, "Mg": 1.81}, "method": "Learned potentials made this structure. NEP89 quenched the two films, and PET-MAD relaxed them, and then, with every mass set to 25 u, melted the middle of the stack at 5000 K, held it at 3200 K for 4.5 ps, cooled it to 1400 K in 9 ps and then to 100 K, and relaxed it. r²SCAN in VASP at 420 eV (PAW, Γ point, dipole correction) then relaxed it for up to 12 steps, towards 0.12 eV/Å. Atoms tagged 0 stayed where the potentials put them, and those tagged 2 moved as one body. A threshold shift is the vacuum step of a blank, which is the same stack with a layer of HfO₂, less this stack's. The learned potential is poor for open 4f shells, so it melted Y in place of Gd, and only the DFT relaxation tells the two apart. There Gd is trivalent, with its 4f electrons held in the core, so their levels are left out of the gap. Our DFT code has no PAW file of Eu, Gd or Yb with 4f in the core, so VASP calculated these cells. The undoped ones are our DFT code's.", "check_against_measurements": "This method missed its check: for six elements, differences between mean shifts were 0.32 V off, where 0.25 was allowed and predicting no change gives 0.44. That supports a large change's direction, and not its size. The other quantities are unchecked. Measured with Gd alone, in other stacks: about −0.35 V from a cap of unknown dose, though +0.11 V without the gate's silicon overlayer (Caraveo-Frescas et al., Applied Physics Letters, 2012).", "limits": "There is no silicon channel, gate metal or fixed charge, and the layer was put at the interface by hand. The potentials have no explicit long-range electrostatics. PET-MAD's energies favour large dipoles more than r²SCAN's do, so it probably exaggerates differences between layers. The slab's free faces can set its gap. The melt's height is fixed by an assumed volume for each oxide, which the added thickness mostly repeats.", "note": "This is one small glass. Its step scatters from glass to glass by 0.6 to 1.2 V, depending on the layer, so only the mean of many is a prediction. A state's shares are of its weight inside VASP's PAW spheres, and another division would give other shares.", "zero_of_the_shifts": "The blank only adds HfO₂ to HfO₂, which should shift nothing, yet its vacuum step lies 0.26 ± 0.05 V from that of the stack with no layer, for an unknown cause. So the zero of these shifts is unsure by about that much, and those from the blank were mostly more negative than the measured ones.", "threshold_shift_of_all_cells_V": {"mean": -0.456, "standard_error": 0.075, "cells": 126, "mean_from_the_stack_with_no_layer": -0.186}, "r2SCAN": {"vacuum_step_hafnia_less_silica_eV": -1.195, "slab_gap_eV": 4.343, "highest_filled_state_shares": {"Si": 0.0, "O": 0.93, "Hf": 0.06, "Gd": 0.01, "Mg": 0.0}, "lowest_empty_state_shares": {"Si": 0.02, "O": 0.21, "Hf": 0.5, "Gd": 0.26, "Mg": 0.0}, "threshold_shift_V": -0.198, "largest_force_left_eV_per_angstrom": 0.116, "dopants": {"Gd": {"effective_coordination_number": 5.68, "oxygen_bond_angstrom": 2.305, "share_of_its_oxygens_on_Si": 0.33, "share_of_its_oxygens_on_Hf": 0.74}, "Mg": {"effective_coordination_number": 4.01, "oxygen_bond_angstrom": 1.987, "share_of_its_oxygens_on_Si": 0.43, "share_of_its_oxygens_on_Hf": 0.43}}, "Si_O_Si_bridges": 42, "oxygens_on_one_Si": 12, "O_O_bonds": 0}, "structure_from_the_learned_potentials": {"cell_angstrom": [10.5, 10.5, 29.0], "elements": "Si O O O O O O O O O Si Si O Si O O O O O Si O O Si Si Si O O Si O O O O O Si Si Si Si O O O Si O Si O O Si O Si O O O O O O O Si Si O O Si O Si Si O O Si O O O O O Si Hf Hf O Hf Hf O O O Hf O Hf O O O O O O O O O O O Hf Hf O O O O O O O O O O O Hf O O O Hf O Hf Hf O Hf O O Hf O Hf Hf O O Hf O O Hf O O Hf Hf O Hf O O O Hf O Hf O O Hf Gd O O O O O Gd O Mg Gd O Gd O O O Mg Gd Gd O", "tags": "0100100000001111101000011001101000111101010101101010101100100110000111101112121222122222222111221122211212211212121112121222111221112121111212211111111111111111111", "positions_angstrom": [[1.001, 0.464, 6.372], [0.435, 8.887, 10.181], [0.733, 9.462, 5.745], [10.414, 1.648, 6.03], [3.547, 7.731, 11.386], [9.079, 9.995, 8.709], [3.467, 5.588, 7.584], [7.79, 6.24, 5.384], [2.524, 7.428, 5.758], [0.857, 7.606, 7.696], [3.625, 1.691, 6.835], [9.263, 5.832, 5.966], [9.132, 5.238, 12.865], [4.92, 8.407, 10.906], [7.496, 0.668, 12.37], [7.143, 3.219, 12.562], [9.118, 7.128, 11.291], [1.061, 4.887, 7.933], [9.61, 2.342, 12.154], [0.24, 6.236, 8.326], [2.949, 3.075, 7.322], [9.174, 3.035, 8.063], [0.988, 7.881, 6.094], [8.302, 5.663, 11.494], [3.378, 2.971, 10.888], [4.939, 6.402, 5.435], [7.831, 2.153, 6.005], [0.556, 1.555, 11.717], [8.177, 9.048, 13.453], [4.55, 7.909, 7.516], [4.476, 1.854, 10.288], [6.599, 3.22, 8.063], [0.977, 0.293, 7.977], [2.572, 4.368, 8.196], [7.99, 2.123, 11.759], [0.081, 10.223, 9.254], [0.191, 7.468, 10.949], [7.661, 9.24, 10.623], [10.41, 6.859, 5.374], [5.794, 8.884, 12.234], [3.802, 6.824, 6.55], [7.806, 2.203, 10.162], [9.294, 2.764, 6.44], [8.143, 4.74, 10.086], [5.089, 1.95, 6.168], [7.301, 9.551, 12.166], [2.986, 4.049, 9.713], [7.906, 3.385, 9.04], [1.918, 2.398, 11.39], [3.947, 0.714, 8.069], [2.683, 8.605, 13.868], [9.305, 6.053, 7.59], [0.102, 0.923, 10.305], [6.349, 5.993, 7.545], [0.464, 6.275, 9.899], [2.136, 3.698, 16.117], [7.565, 9.588, 9.039], [6.233, 4.165, 5.609], [1.179, 7.225, 12.234], [6.339, 5.727, 5.939], [6.504, 0.295, 8.814], [4.926, 0.596, 9.335], [2.733, 7.442, 12.75], [2.498, 0.951, 5.924], [7.126, 8.416, 8.02], [6.422, 2.822, 6.476], [9.533, 4.225, 5.714], [6.896, 6.096, 12.235], [5.631, 7.362, 9.864], [4.096, 3.711, 12.098], [4.526, 9.757, 10.136], [5.906, 7.376, 8.251], [1.755, 2.63, 19.494], [8.725, 2.936, 19.483], [7.0, 4.021, 20.057], [8.724, 6.957, 23.198], [5.131, 8.069, 19.535], [1.72, 8.212, 21.613], [1.913, 2.272, 15.343], [1.724, 0.237, 21.808], [3.473, 9.624, 22.097], [5.223, 8.212, 21.615], [10.106, 5.462, 17.656], [10.476, 5.808, 23.621], [3.473, 3.001, 23.568], [8.723, 5.485, 21.811], [10.473, 8.247, 23.57], [5.221, 2.961, 21.612], [6.969, 3.0, 23.567], [6.972, 8.25, 23.573], [3.474, 0.561, 23.622], [8.912, 6.446, 16.298], [4.489, 6.838, 17.013], [9.186, 1.703, 17.74], [3.473, 4.372, 22.097], [10.473, 9.622, 22.099], [8.413, 4.196, 17.752], [3.475, 9.312, 19.936], [10.474, 2.999, 23.566], [6.972, 0.56, 23.626], [1.724, 2.962, 21.612], [6.914, 7.013, 18.927], [0.016, 4.106, 19.548], [3.474, 5.81, 23.624], [3.52, 6.818, 19.495], [8.722, 8.212, 21.615], [5.225, 0.236, 21.807], [10.454, 0.044, 18.522], [3.654, 9.669, 15.903], [5.222, 5.486, 21.808], [8.805, 2.307, 15.031], [6.973, 9.622, 22.101], [10.49, 1.501, 19.927], [1.725, 6.957, 23.195], [5.267, 2.87, 19.42], [5.383, 4.287, 17.864], [6.865, 0.062, 18.068], [8.722, 0.236, 21.812], [6.898, 9.374, 20.028], [5.224, 1.707, 23.195], [10.446, 9.21, 20.05], [8.723, 1.708, 23.197], [5.222, 6.957, 23.197], [6.971, 5.811, 23.621], [5.327, 9.31, 17.991], [4.275, 7.855, 15.299], [3.491, 1.641, 19.618], [10.474, 0.56, 23.622], [1.724, 1.709, 23.195], [6.873, 4.48, 15.075], [8.692, 9.486, 18.1], [1.616, 7.773, 19.393], [6.972, 4.373, 22.097], [10.42, 0.142, 15.615], [10.474, 4.373, 22.096], [3.515, 4.178, 19.903], [7.126, 1.614, 19.37], [1.526, 9.202, 18.052], [8.531, 8.095, 19.553], [1.726, 5.487, 21.805], [10.396, 2.056, 16.182], [3.469, 8.251, 23.567], [8.722, 2.962, 21.613], [3.495, 5.315, 18.041], [1.914, 0.004, 14.66], [1.377, 1.309, 17.781], [3.26, 4.757, 15.793], [6.202, 7.333, 15.064], [0.502, 4.139, 16.215], [2.412, 3.545, 17.742], [5.395, 4.829, 13.266], [10.057, 6.855, 19.15], [8.472, 3.757, 13.859], [7.021, 2.72, 16.483], [1.596, 6.201, 17.92], [6.685, 5.951, 16.965], [3.736, 6.465, 13.64], [0.898, 0.522, 12.877], [7.211, 0.489, 16.152], [8.532, 0.188, 14.732], [8.164, 6.942, 14.158], [3.463, 0.08, 18.013], [5.327, 1.58, 17.709]]}, "structure_after_r2SCAN": {"cell_angstrom": [10.5, 10.5, 29.0], "elements": "Si O O O O O O O O O Si Si O Si O O O O O Si O O Si Si Si O O Si O O O O O Si Si Si Si O O O Si O Si O O Si O Si O O O O O O O Si Si O O Si O Si Si O O Si O O O O O Si Hf Hf O Hf Hf O O O Hf O Hf O O O O O O O O O O O Hf Hf O O O O O O O O O O O Hf O O O Hf O Hf Hf O Hf O O Hf O Hf Hf O O Hf O O Hf O O Hf Hf O Hf O O O Hf O Hf O O Hf Gd O O O O O Gd O Mg Gd O Gd O O O Mg Gd Gd O", "tags": "0100100000001111101000011001101000111101010101101010101100100110000111101112121222122222222111221122211212211212121112121222111221112121111212211111111111111111111", "positions_angstrom": [[1.001, 0.464, 6.372], [0.419, 8.88, 10.18], [0.733, 9.462, 5.745], [10.414, 1.648, 6.03], [3.474, 7.721, 11.32], [9.079, 9.995, 8.709], [3.467, 5.588, 7.584], [7.79, 6.24, 5.384], [2.524, 7.428, 5.758], [0.857, 7.606, 7.696], [3.625, 1.691, 6.835], [9.263, 5.832, 5.966], [9.142, 5.153, 12.776], [4.872, 8.366, 10.869], [7.414, 0.621, 12.299], [7.117, 3.18, 12.48], [9.09, 7.107, 11.267], [1.061, 4.887, 7.933], [9.569, 2.28, 12.13], [0.24, 6.236, 8.326], [2.949, 3.075, 7.322], [9.174, 3.035, 8.063], [0.988, 7.881, 6.094], [8.298, 5.626, 11.437], [3.331, 2.922, 10.879], [4.939, 6.402, 5.435], [7.831, 2.153, 6.005], [0.516, 1.509, 11.689], [8.162, 8.998, 13.362], [4.55, 7.909, 7.516], [4.44, 1.819, 10.285], [6.599, 3.22, 8.063], [0.977, 0.293, 7.977], [2.572, 4.368, 8.196], [7.956, 2.063, 11.71], [0.079, 10.214, 9.241], [0.156, 7.454, 10.927], [7.628, 9.176, 10.597], [10.41, 6.859, 5.374], [5.735, 8.839, 12.209], [3.802, 6.824, 6.55], [7.812, 2.172, 10.119], [9.294, 2.764, 6.44], [8.145, 4.733, 10.035], [5.089, 1.95, 6.168], [7.24, 9.502, 12.12], [2.955, 4.022, 9.716], [7.906, 3.385, 9.04], [1.872, 2.362, 11.39], [3.947, 0.714, 8.069], [2.601, 8.426, 13.841], [9.305, 6.053, 7.59], [0.076, 0.932, 10.258], [6.349, 5.993, 7.545], [0.443, 6.26, 9.891], [2.045, 3.556, 15.858], [7.565, 9.588, 9.039], [6.233, 4.165, 5.609], [1.129, 7.134, 12.198], [6.339, 5.727, 5.939], [6.504, 0.295, 8.814], [4.923, 0.58, 9.329], [2.688, 7.326, 12.675], [2.498, 0.951, 5.924], [7.126, 8.416, 8.02], [6.422, 2.822, 6.476], [9.533, 4.225, 5.714], [6.897, 6.053, 12.165], [5.606, 7.317, 9.854], [4.051, 3.621, 12.104], [4.522, 9.725, 10.099], [5.906, 7.376, 8.251], [1.649, 2.376, 19.22], [8.646, 2.68, 19.225], [6.909, 3.758, 19.774], [8.64, 6.672, 22.904], [5.055, 7.788, 19.266], [1.636, 7.927, 21.32], [1.828, 2.13, 15.099], [1.639, -0.048, 21.515], [3.389, 9.339, 21.804], [5.138, 7.927, 21.322], [10.06, 5.241, 17.487], [10.392, 5.523, 23.328], [3.388, 2.716, 23.275], [8.639, 5.2, 21.518], [10.389, 7.962, 23.277], [5.137, 2.676, 21.318], [6.885, 2.715, 23.274], [6.888, 7.965, 23.279], [3.39, 0.276, 23.328], [8.892, 6.28, 16.186], [4.433, 6.628, 16.83], [9.111, 1.487, 17.501], [3.389, 4.088, 21.804], [10.389, 9.337, 21.806], [8.376, 3.974, 17.529], [3.386, 9.03, 19.666], [10.389, 2.714, 23.273], [6.888, 0.275, 23.333], [1.639, 2.677, 21.319], [6.843, 6.761, 18.763], [-0.056, 3.853, 19.307], [3.39, 5.525, 23.331], [3.44, 6.564, 19.251], [8.638, 7.927, 21.322], [5.141, -0.049, 21.514], [10.374, -0.214, 18.19], [3.738, 9.561, 15.684], [5.138, 5.202, 21.515], [8.758, 2.11, 14.843], [6.888, 9.338, 21.808], [10.418, 1.232, 19.625], [1.64, 6.672, 22.902], [5.164, 2.622, 19.169], [5.279, 4.02, 17.609], [6.778, -0.198, 17.823], [8.638, -0.049, 21.519], [6.833, 9.137, 19.746], [5.139, 1.423, 22.902], [10.365, 8.98, 19.747], [8.639, 1.423, 22.904], [5.138, 6.673, 22.904], [6.887, 5.526, 23.328], [5.273, 9.028, 17.733], [4.275, 7.721, 15.163], [3.388, 1.425, 19.392], [10.389, 0.275, 23.329], [1.64, 1.424, 22.902], [6.883, 4.306, 14.944], [8.605, 9.243, 17.816], [1.55, 7.546, 19.127], [6.887, 4.088, 21.803], [10.335, -0.034, 15.539], [10.39, 4.088, 21.803], [3.447, 3.935, 19.63], [7.058, 1.389, 19.062], [1.438, 8.939, 17.744], [8.468, 7.868, 19.282], [1.642, 5.202, 21.512], [10.327, 1.914, 16.0], [3.385, 7.966, 23.274], [8.638, 2.677, 21.32], [3.419, 5.082, 17.809], [1.859, -0.15, 14.576], [1.317, 1.082, 17.515], [3.196, 4.594, 15.566], [6.181, 7.15, 14.914], [0.408, 3.986, 15.953], [2.285, 3.358, 17.487], [5.404, 4.755, 13.219], [9.997, 6.614, 18.955], [8.488, 3.664, 13.77], [6.916, 2.488, 16.303], [1.526, 5.982, 17.69], [6.644, 5.708, 16.785], [3.74, 6.366, 13.507], [0.823, 0.402, 12.788], [7.119, 0.265, 15.93], [8.51, 0.066, 14.592], [8.213, 6.887, 14.072], [3.399, -0.146, 17.8], [5.224, 1.311, 17.504]]}, "run_times": ["melt and quench of 2 cells with the learned potential PET-MAD, 64 runs (163 atoms): 2,871 to 4,697 s each on 4 vCPUs (AMD EPYC).", "r²SCAN relaxation in VASP, 126 runs (163 atoms): 988 to 4,144 s each on 16 vCPUs (AMD EPYC, Intel Xeon).", "HSE06 single point in VASP, 4 runs (163 atoms): 1,244 to 1,640 s each on 16 vCPUs (AMD EPYC, Intel Xeon)."]}